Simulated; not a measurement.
{"formula": "ZnGeO3", "space_group": "R3c", "property": "point defect", "of": {"defect": "interstitial Ge"}, "method": {"name": "HSE06 supercell at one k-point, with the atoms held where r²SCAN left them after a search in PBEsol, and corrected for its size", "program": "VASP 6.6.1, with our DFT code for the band gap and the permittivities, and pydefect 0.10.1 for the correction"}, "notes": ["Charges from +4 to 0 were calculated, in a supercell of 80 atoms whose images lie 10.0 Å apart. There, at one mean-value k-point, away from Γ, VASP relaxed 19 defect structures with PBEsol, and then, with r²SCAN, the best at each charge that the defect held. A relaxation stops, often at its first step in the second functional, once it is predicted to gain under 4 meV more in the first or 8 meV in the second, and that gain is counted. One that runs out of steps may have up to 50 meV left. The size correction (after Kumagai and Oba) uses a static permittivity of 14 to 26 by axis.", "VASP then ran HSE06 on six of the defect's structures and on the perfect cell, with the atoms held. Those are the states that were stable in r²SCAN or might become so, and the hybrid hasn't tested any other charge. The valence-band top is the perfect cell's highest level, moved by r²SCAN's step from its k-point to the true top, and the gap of 3.7 eV is HSE06's by our DFT code.", "Each charge's spin was chosen at a k-point that splits degenerate levels, and in PBEsol unless another came close there, so a higher one may be the true one. Only its likeliest places were calculated, so a lower one may have been missed. Only the nearest neighbours are listed, so longer bonds may be left out.", "The remaining notes are on the crystal's structure and ground state.", "The gap of an oxide of Zn, Cd, In or tetravalent Sn in r²SCAN is often half the real one."], "caution": "Some of these results are doubtful; see the notes after them.", "values": {"host_band_gap_eV": 3.68, "stable_charges": null, "transition_levels": [{"charges": "+4/+2", "above_valence_band_eV": null, "below_conduction_band_eV": null}, {"charges": "+2/+1", "above_valence_band_eV": null, "below_conduction_band_eV": null}, {"charges": "+1/0", "above_valence_band_eV": null, "below_conduction_band_eV": null}]}, "structure": {"cell": {"a": 5.016, "c": 13.051}, "sites": [["Zn", "6a", 0, 0, 0], ["Ge", "6a", 0, 0, 0.2238], ["O", "18b", 0.0542, 0.345, 0.2967]], "relaxed_in": "r²SCAN", "starting_structure": "a calculated one from the Open Quantum Materials Database"}, "ground_state": {"method": "r²SCAN", "program": "our DFT code", "energy_above_hull_meV_per_atom": 81, "magnetic_order": "none"}, "notes_on_the_results": {"notes": ["As the Fermi level rises through the gap, the defect's charge seems to go from +4 to +2, then +1, then 0. (+4/+2) isn't settled: at a charge of +3, the study in r²SCAN, with self-interaction taken out, traps its electron, and the hybrid binds it less than that study does, and by under 0.6 eV if at all, on a structure from that study. Whatever that state's energy, the charges +4 and +2 cross 2.80 eV above the valence-band top and 0.88 eV below the conduction-band bottom. The charge of +2 may not be stable at all, since the state at a charge of +3 may lie lower. (+2/+1) isn't settled, and came out 3.26 eV above the valence-band top and 0.42 eV below the conduction-band bottom. (+1/0) isn't settled, and came out 3.35 eV above the valence-band top and 0.32 eV below the conduction-band bottom. No negative state was found to be stable in the gap.", "Counting from the valence-band top, the study from r²SCAN's energies, in the same gap, has (+4/+3) at 2.78 eV; (+3/+2) at 2.89 eV; (+2/+1) at 3.25 eV; (+1/0) at 3.45 eV. That study's energy at a charge of +3 isn't plain r²SCAN's, whose self-interaction tends to spread a carrier. The trapped electron's energy is taken from its orbital, as calculated in the same structure without that carrier. Not all of that study's levels are settled.", "At a charge of +2, it has 4 O at 1.86 to 2.22 Å and 1 Zn at 2.09 Å, and one Zn atom has moved 1.5 Å away from it. At a charge of +1, with one unpaired electron and 37% of the atoms' spin on one Ge, it has 3 O at 1.89 Å and 1 Ge at 2.25 Å, and one Ge atom has moved 0.9 Å away from it. At a charge of 0, it has 3 O at 1.98 Å, 1 Ge at 2.25 Å and 1 Zn at 2.29 Å, and one Zn atom has moved 0.8 Å away from it. At a charge of +4, it has 6 O at 1.86 to 1.96 Å, and one Zn atom has moved 0.8 Å away from it.", "At a charge of +2, HSE06 leaves a force of 0.7 eV/Å, net of any in the perfect cell, on an atom, so that state might gain up to some tenths of an eV by relaxing. With self-interaction taken out, the study in r²SCAN traps an electron 0.90 eV from the conduction-band bottom, at a charge of +3. Methods can differ by half an eV or more on such a carrier, even on one structure.", "No run was made at a negative charge, since the search stops where PBEsol shows no level of the defect's own for more electrons, so such a state isn't ruled out.", "These further numbers aren't settled. A state at a charge of +3 isn't counted, since a carrier is bound less than in r²SCAN with its self-interaction taken out. If it is counted, then by HSE06's own states, at +4, +3, +2, +1 and 0, the metastable (+4/+3) lies 0.52 eV below the conduction-band bottom.", "HSE06 often makes so wide a gap too narrow, by a few tenths of an eV or, in the widest, by over 2 eV, so levels may lie further from one edge or both than is given, and one just inside the true gap may be missed.", "The remaining notes are on the crystal's structure and ground state.", "Another structure of this formula, one from the Materials Project in space group R-3, lies 65 meV per atom below the crystal."], "on_the_method": {"known_error": "This sort of defect wasn't checked systematically, but donors' levels deeper than 0.1 eV were 0.3 eV from measured ones on average, and anion vacancies' 0.5 eV."}}, "run_times": {"this_property": ["Our DFT code, r²SCAN single point (10 atoms, 98 k-points): 5 s on 4 vCPUs (Intel Xeon 6975P-C).", "Our DFT code, HSE06 single point (10 atoms, 98 k-points): 15 s on 16 vCPUs (AMD EPYC).", "Our DFT code, r²SCAN single point with band energies (10 atoms, 6×6×6 k-mesh, bands at 4 k-points): 7 s on 4 vCPUs (AMD EPYC).", "Our DFT code, r²SCAN DFPT Γ-point phonons, permittivity and Born charges with their ground state (10 atoms, 162 k-points, further k-points of its own for the field's response): 2.2 min on 4 vCPUs (AMD EPYC 7R43).", "pydefect, finite-size charge corrections, 28 runs: 2 to 3 s each on 4 vCPUs, summing to 61 s.", "Its runs, timed or not, include those on the perfect crystal, and the semilocal search for the defect's structures."]}}